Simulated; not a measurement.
{"material": "amorphous SiO₂/largely crystalline HfO₂ with an oxide layer of 50% Tc and 50% Y, at 3.6×10¹⁴ cations/cm²", "family": "thinner and thicker dipole layers between amorphous silica and largely crystalline hafnia", "design": {"dopant": "Tc", "codopant": "Y", "share": 50, "cations": 4}, "added_cations_1e14_per_cm2": {"Tc": 1.81, "Y": 1.81}, "method": "Learned potentials made this structure. NEP89 quenched the two films, and PET-MAD relaxed them, and then, with every mass set to 25 u, melted the middle of the stack at 5000 K, held it at 3200 K for 4.5 ps, cooled it to 1400 K in 9 ps and then to 100 K, and relaxed it. r²SCAN at 500 eV (PAW, Γ point, dipole correction) then relaxed it for up to 12 steps, towards 0.12 eV/Å. Atoms tagged 0 stayed where the potentials put them, and those tagged 2 moved as one body. The undoped stacks' and crystalline oxides' values were calculated beforehand in the DFT code, with the same PAW files. A threshold shift is the vacuum step of a blank, which is the same stack with a layer of HfO₂, less this stack's. In trials with Tc alone, at eight cations a cell, no chain of bonds joined the silica to the hafnia in 8 of 11 cells. The shift of such a cell is that of two separate faces with the oxide between them, and not of a bonded gate stack. The blank's layer has as many cations as this one. What HSE06 adds to the blank is taken from a blank with eight. No cell was tested for whether bonds still join the silica to the hafnia.", "check_against_measurements": "At this dose the method failed its check. With La, Al and Y, mean shifts from the blank were 0.165 V off, where predicting no shift gives 0.166, though the three came out in the measured order. From the stack with no layer, which wasn't the check's zero, they were 0.05 V off. The measured values were interpolated or scaled from other doses, and the other elements and quantities are unchecked at this one. No measured shift was compared for Tc. Measured with Y alone, in other stacks: −0.14 V for 0.1 nm of its oxide, and −0.22 V for 0.7 nm (Zheng et al., IEEE Transactions on Electron Devices, 2022).", "limits": "There is no silicon channel, gate metal or fixed charge, and the layer was put at the interface by hand. The potentials have no explicit long-range electrostatics. PET-MAD's energies favour large dipoles more than r²SCAN's do, so it probably exaggerates differences between layers. The slab's free faces can set its gap. The melt's height is fixed by an assumed volume for each oxide, which the added thickness mostly repeats.", "note": "This is one small glass. Its step scatters from glass to glass by 0.6 to 1.2 V, depending on the layer, so only the mean of many is a prediction. A state's shares are as the DFT code divides it among the atoms, and another division would give other shares.", "zero_of_the_shifts": "The blank only adds HfO₂ to HfO₂, which should shift nothing, yet its vacuum step lies 0.21 ± 0.05 V from that of the stack with no layer, for an unknown cause. So the zero of these shifts is unsure by about that much, and those from the blank were mostly more negative than the measured ones.", "threshold_shift_of_all_cells_V": {"mean": -0.266, "standard_error": 0.083, "cells": 114, "mean_from_the_stack_with_no_layer": -0.044}, "r2SCAN": {"vacuum_step_hafnia_less_silica_eV": -1.31, "slab_gap_eV": 1.212, "highest_filled_state_shares": {"O": 0.92, "Si": 0.0, "Hf": 0.04, "Y": 0.03, "Tc": 0.0}, "lowest_empty_state_shares": {"O": 0.45, "Si": 0.0, "Hf": 0.02, "Y": 0.01, "Tc": 0.52}, "threshold_shift_V": -0.559, "largest_force_left_eV_per_angstrom": 0.061, "dopants": {"Tc": {"effective_coordination_number": 4.33, "oxygen_bond_angstrom": 1.767, "share_of_its_oxygens_on_Si": 0.0, "share_of_its_oxygens_on_Hf": 0.5}, "Y": {"effective_coordination_number": 4.93, "oxygen_bond_angstrom": 2.224, "share_of_its_oxygens_on_Si": 0.22, "share_of_its_oxygens_on_Hf": 0.44}}, "Si_O_Si_bridges": 48, "oxygens_on_one_Si": 1, "O_O_bonds": 0}, "structure_from_the_learned_potentials": {"cell_angstrom": [10.5, 10.5, 29.0], "elements": "O O O O Si O O Si Si Si O O Si O O O O Si Si O O O O O Si Si O Si O O O O O Si Si Si O Si Si Si Si O O O O O O Si O O O O O O O O O O Si Si Si O O Si O O Si O O O Si O O O Hf O O Hf O O O Hf O O Hf O Hf Hf O O O O Hf Hf Hf O O O Hf Hf O O O O O O O Hf Hf Hf Hf O O Hf Hf O O O O Hf O O Hf Hf O Hf O Hf O O O Hf O O O O O O Hf O O O O O O Y Tc O O O O O O O Y O O Tc", "tags": "01001011111001110110111010011010100000000111001001101010000100000110111021211212122221222112111221122222221111111222111112112112121212122222121111111111111111", "positions_angstrom": [[6.782, 2.084, 7.575], [9.769, 8.44, 10.526], [2.41, 1.189, 8.373], [6.141, 0.869, 5.336], [1.47, 6.433, 12.029], [6.708, 7.78, 6.604], [5.663, 7.172, 12.378], [0.048, 0.954, 11.556], [10.405, 5.321, 9.854], [6.879, 8.338, 12.357], [2.547, 3.143, 12.007], [4.824, 8.987, 5.457], [7.979, 6.825, 7.022], [4.998, 2.027, 12.008], [4.697, 6.068, 10.077], [1.069, 6.296, 10.46], [10.348, 5.186, 8.258], [2.529, 0.312, 9.756], [8.539, 7.508, 9.966], [9.706, 1.882, 7.978], [1.482, 0.881, 10.821], [8.536, 8.18, 12.776], [8.968, 5.955, 10.341], [5.014, 4.557, 7.773], [5.314, 0.656, 11.174], [10.426, 5.354, 6.642], [1.465, 5.712, 6.19], [0.984, 3.591, 11.954], [2.179, 9.29, 9.368], [2.702, 5.34, 8.468], [0.289, 3.874, 10.497], [10.083, 3.88, 6.086], [0.116, 2.305, 12.475], [9.359, 0.531, 8.812], [7.016, 2.098, 5.963], [4.957, 0.007, 6.064], [5.346, 5.989, 5.514], [6.513, 0.741, 8.432], [1.21, 9.049, 8.096], [5.143, 7.518, 6.124], [9.977, 2.309, 6.432], [7.203, 8.085, 10.688], [10.3, 10.161, 12.498], [0.979, 5.025, 12.743], [9.336, 6.486, 6.147], [7.905, 10.429, 8.451], [3.935, 0.184, 10.508], [2.366, 6.455, 7.341], [0.948, 1.643, 6.097], [5.926, 9.969, 12.139], [6.257, 1.102, 9.965], [7.331, 5.355, 7.211], [0.672, 7.683, 12.677], [8.602, 1.874, 5.623], [4.073, 3.538, 9.978], [1.222, 7.476, 7.886], [6.362, 3.542, 5.562], [3.753, 7.246, 6.987], [2.174, 0.802, 6.777], [4.58, 6.192, 11.715], [5.979, 4.816, 6.492], [10.334, 9.829, 8.371], [5.356, 10.391, 7.662], [4.13, 4.898, 9.089], [1.809, 9.721, 6.748], [3.07, 6.667, 12.119], [4.096, 3.327, 11.601], [3.577, 0.885, 5.956], [9.427, 0.944, 10.381], [4.744, 4.656, 12.274], [9.954, 8.612, 12.135], [8.545, 7.534, 8.342], [7.551, 5.651, 21.838], [9.3, 4.308, 19.702], [2.299, 6.77, 22.134], [2.358, 1.788, 19.941], [5.492, 6.114, 15.813], [9.301, 1.518, 22.136], [9.236, 9.604, 19.823], [7.549, 8.177, 21.646], [2.308, 1.247, 16.357], [4.049, 4.186, 23.234], [4.041, 2.93, 21.651], [5.799, 8.142, 23.597], [2.299, 1.521, 22.136], [0.631, 7.112, 18.086], [5.801, 6.768, 22.129], [4.048, 9.435, 23.232], [2.302, 5.336, 23.664], [9.073, 6.578, 16.274], [0.403, 1.842, 18.111], [0.546, 8.176, 21.648], [7.545, 8.438, 19.517], [2.121, 0.53, 18.372], [4.052, 3.233, 19.532], [5.802, 5.334, 23.658], [0.547, 2.927, 21.653], [3.691, 1.198, 14.212], [5.809, 0.598, 18.195], [5.8, 1.519, 22.134], [9.3, 2.891, 23.606], [2.297, 8.143, 23.604], [5.799, 0.083, 23.661], [2.3, 0.085, 23.662], [4.049, 0.404, 21.842], [7.549, 2.927, 21.65], [2.273, 4.306, 19.771], [9.378, 5.832, 18.053], [7.583, 3.22, 19.518], [0.503, 3.26, 19.518], [4.024, 8.57, 19.559], [4.22, 2.061, 17.848], [0.472, 9.863, 17.987], [0.549, 9.432, 23.233], [7.55, 9.431, 23.231], [9.3, 0.081, 23.662], [5.815, 4.294, 19.896], [2.389, 7.033, 19.972], [5.752, 7.048, 20.032], [9.279, 0.56, 18.42], [9.226, 7.05, 19.848], [7.55, 0.402, 21.844], [2.241, 5.798, 18.325], [5.823, 5.726, 18.464], [9.299, 8.14, 23.6], [0.496, 8.438, 19.53], [5.724, 1.754, 19.918], [7.551, 4.185, 23.231], [7.493, 4.662, 18.004], [9.298, 5.334, 23.66], [2.719, 6.361, 16.242], [0.55, 4.183, 23.237], [4.105, 7.275, 17.969], [5.798, 2.894, 23.602], [2.214, 9.55, 19.834], [0.55, 0.4, 21.843], [0.552, 5.649, 21.844], [2.298, 2.894, 23.608], [9.301, 6.768, 22.131], [4.041, 8.179, 21.648], [9.252, 1.789, 20.045], [4.048, 5.653, 21.843], [5.873, 9.594, 19.615], [0.578, 4.63, 17.907], [7.221, 7.203, 17.98], [5.0, 9.861, 14.346], [4.217, 7.246, 15.965], [5.273, 8.729, 16.305], [7.58, 1.778, 18.065], [6.686, 8.656, 14.055], [3.843, 3.564, 15.532], [4.073, 4.745, 18.088], [7.743, 9.76, 17.654], [5.425, 0.939, 16.005], [7.645, 8.052, 16.002], [3.929, 10.076, 18.123], [3.68, 8.043, 14.497], [3.832, 1.923, 15.804]]}, "structure_after_r2SCAN": {"cell_angstrom": [10.5, 10.5, 29.0], "elements": "O O O O Si O O Si Si Si O O Si O O O O Si Si O O O O O Si Si O Si O O O O O Si Si Si O Si Si Si Si O O O O O O Si O O O O O O O O O O Si Si Si O O Si O O Si O O O Si O O O Hf O O Hf O O O Hf O O Hf O Hf Hf O O O O Hf Hf Hf O O O Hf Hf O O O O O O O Hf Hf Hf Hf O O Hf Hf O O O O Hf O O Hf Hf O Hf O Hf O O O Hf O O O O O O Hf O O O O O O Y Tc O O O O O O O Y O O Tc", "tags": "01001011111001110110111010011010100000000111001001101010000100000110111021211212122221222112111221122222221111111222111112112112121212122222121111111111111111", "positions_angstrom": [[6.782, 2.084, 7.575], [9.638, 8.451, 10.561], [2.41, 1.189, 8.373], [6.141, 0.869, 5.336], [1.316, 6.447, 12.02], [6.708, 7.78, 6.604], [5.436, 7.299, 12.344], [0.013, 0.96, 11.56], [10.307, 5.318, 9.847], [6.705, 8.435, 12.33], [2.481, 3.176, 11.995], [4.824, 8.987, 5.457], [7.979, 6.825, 7.022], [4.922, 2.055, 12.04], [4.661, 6.088, 10.063], [0.932, 6.324, 10.454], [10.348, 5.186, 8.258], [2.496, 0.322, 9.756], [8.443, 7.501, 9.968], [9.706, 1.882, 7.978], [1.441, 0.885, 10.817], [8.343, 8.37, 12.807], [8.862, 5.938, 10.324], [5.014, 4.557, 7.773], [5.268, 0.716, 11.164], [10.426, 5.354, 6.642], [1.465, 5.712, 6.19], [0.914, 3.604, 11.95], [2.171, 9.293, 9.374], [2.702, 5.34, 8.468], [0.211, 3.88, 10.499], [10.083, 3.88, 6.086], [0.072, 2.308, 12.481], [9.359, 0.531, 8.812], [7.016, 2.098, 5.963], [4.957, 0.007, 6.064], [5.346, 5.989, 5.514], [6.513, 0.741, 8.432], [1.21, 9.049, 8.096], [5.143, 7.518, 6.124], [9.977, 2.309, 6.432], [7.092, 8.047, 10.685], [10.264, 10.174, 12.506], [0.877, 5.033, 12.743], [9.336, 6.486, 6.147], [7.905, 10.429, 8.451], [3.894, 0.227, 10.517], [2.366, 6.455, 7.341], [0.948, 1.643, 6.097], [5.844, 9.997, 12.096], [6.222, 1.138, 9.957], [7.331, 5.355, 7.211], [0.479, 7.659, 12.701], [8.602, 1.874, 5.623], [4.057, 3.549, 9.99], [1.222, 7.476, 7.886], [6.362, 3.542, 5.562], [3.753, 7.246, 6.987], [2.174, 0.802, 6.777], [4.446, 6.23, 11.68], [5.979, 4.816, 6.492], [10.334, 9.829, 8.371], [5.356, 10.391, 7.662], [4.13, 4.898, 9.089], [1.809, 9.721, 6.748], [2.919, 6.678, 12.042], [4.035, 3.364, 11.612], [3.577, 0.885, 5.956], [9.398, 0.946, 10.382], [4.645, 4.714, 12.281], [9.801, 8.652, 12.165], [8.545, 7.534, 8.342], [6.663, 5.475, 21.728], [8.424, 4.11, 19.598], [1.412, 6.594, 22.024], [1.506, 1.602, 19.781], [4.601, 5.844, 15.7], [8.414, 1.343, 22.026], [8.369, 9.422, 19.746], [6.661, 8.002, 21.536], [1.509, 1.128, 16.228], [3.162, 4.011, 23.124], [3.153, 2.754, 21.541], [4.912, 7.967, 23.487], [1.411, 1.346, 22.026], [-0.262, 6.903, 17.996], [4.914, 6.593, 22.019], [3.161, 9.26, 23.122], [1.414, 5.16, 23.554], [8.261, 6.29, 16.172], [-0.46, 1.633, 17.994], [-0.341, 8.001, 21.538], [6.674, 8.248, 19.433], [1.22, 0.311, 18.247], [3.185, 3.048, 19.407], [4.915, 5.159, 23.548], [-0.34, 2.752, 21.543], [3.035, 0.877, 14.079], [4.97, 0.394, 18.087], [4.913, 1.343, 22.024], [8.413, 2.716, 23.496], [1.409, 7.968, 23.494], [4.912, -0.093, 23.551], [1.413, -0.091, 23.552], [3.161, 0.228, 21.732], [6.661, 2.751, 21.54], [1.398, 4.125, 19.671], [8.487, 5.611, 17.976], [6.693, 3.027, 19.411], [-0.365, 3.062, 19.406], [3.151, 8.399, 19.453], [3.489, 1.909, 17.657], [-0.422, 9.643, 17.86], [-0.338, 9.256, 23.123], [6.663, 9.256, 23.121], [8.413, -0.094, 23.552], [4.929, 4.121, 19.78], [1.529, 6.859, 19.838], [4.87, 6.871, 19.914], [8.409, 0.368, 18.337], [8.356, 6.866, 19.772], [6.663, 0.226, 21.734], [1.35, 5.597, 18.217], [4.954, 5.542, 18.344], [8.411, 7.964, 23.49], [-0.389, 8.24, 19.43], [4.844, 1.576, 19.809], [6.664, 4.009, 23.121], [6.611, 4.447, 17.901], [8.411, 5.158, 23.55], [1.903, 6.262, 16.136], [-0.337, 4.008, 23.127], [3.328, 7.133, 17.84], [4.911, 2.719, 23.492], [1.324, 9.377, 19.713], [-0.337, 0.225, 21.733], [-0.336, 5.473, 21.734], [1.411, 2.718, 23.498], [8.414, 6.592, 22.021], [3.154, 8.003, 21.538], [8.382, 1.61, 19.935], [3.161, 5.477, 21.733], [4.991, 9.407, 19.508], [-0.288, 4.42, 17.81], [6.428, 6.976, 17.907], [4.497, 9.61, 14.207], [3.43, 7.078, 15.852], [4.624, 8.465, 16.176], [6.715, 1.581, 17.966], [6.376, 8.684, 14.044], [3.134, 3.263, 15.318], [3.184, 4.567, 17.977], [6.889, 9.56, 17.61], [4.672, 0.645, 15.912], [7.0, 7.9, 15.981], [3.049, 9.893, 17.984], [3.018, 7.896, 14.365], [3.075, 1.633, 15.66]]}, "run_times": ["melt and quench of 2 cells with the learned potential PET-MAD, 64 runs (158 atoms): 2,080 to 5,128 s each on 4 vCPUs (AMD EPYC, Intel Xeon).", "r²SCAN relaxation, 128 runs (158 atoms): 125 to 677 s each on 16 vCPUs (AMD EPYC, Intel Xeon).", "HSE06 single point, 3 runs (158 atoms): 720 to 1,061 s each on 16 vCPUs (AMD EPYC)."]}